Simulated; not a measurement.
{"material": "amorphous As₃₁Si₁₁Se₃₁S₂₇", "nominal_atomic_percent": {"As": 31.0, "S": 27.0, "Se": 31.0, "Si": 11.0}, "how_its_cells_were_made": "A learned potential (a NEP) cooled 6 melts of about 100 atoms (starting temperature 1200 K) at 0.7 K/ps, under 0.3 GPa, and another, PET-MAD, annealed them. VASP, in r²SCAN+rVV10 without spin, then relaxed each glass's atoms and volume at 0 K. The melts were cooled under a load, which was chosen to bring six trial glasses near their measured densities. So fast a quench leaves more disorder than a real glass has, and the composition may really crystallise or unmix.", "cell": "Number 6 of 6. One cell's values scatter about the glass's.", "atoms_in_the_cell": {"As": 32, "S": 28, "Se": 32, "Si": 11}, "structure": {"method": "A learned potential's quench, last relaxed in r²SCAN+rVV10 by our DFT code.", "cubic_cell_side_angstrom": 14.198, "positions_angstrom": {"As": [[12.56, 6.39, 10.51], [9.16, 12.77, 9.97], [10.68, 11.7, 0.67], [0.24, 1.97, 13.84], [2.19, 13.31, 12.99], [5.48, 5.25, 1.09], [4.3, 14.06, 11.91], [2.01, 11.6, 6.49], [14.19, 5.5, 2.75], [0.59, 5.97, 13.35], [5.44, 11.09, 5.84], [9.14, 1.83, 5.31], [10.57, 9.09, 11.97], [3.22, 0.25, 9.61], [5.48, 7.58, 6.53], [3.3, 11.49, 0.17], [13.16, 2.26, 1.76], [4.58, 7.45, 12.12], [3.58, 4.67, 4.24], [12.43, 0.76, 9.31], [10.33, 2.73, 7.34], [1.03, 9.31, 11.26], [12.31, 13.96, 4.53], [6.24, 11.79, 9.24], [6.93, 7.18, 8.56], [0.59, 8.83, 7.8], [11.43, 1.15, 11.8], [11.4, 2.09, 4.34], [0.75, 2.84, 8.48], [10.33, 10.77, 4.22], [8.45, 10.96, 13.81], [3.53, 5.15, 11.72]], "S": [[0.4, 12.98, 7.42], [2.45, 4.64, 13.65], [1.19, 11.04, 1.11], [8.36, 5.87, 7.37], [12.19, 10.51, 5.55], [0.35, 8.93, 3.84], [4.11, 12.63, 2.0], [10.52, 0.56, 8.16], [8.19, 3.04, 10.01], [10.32, 13.02, 3.94], [4.87, 3.75, 5.91], [12.3, 2.95, 6.27], [3.52, 9.3, 3.25], [4.58, 9.51, 7.31], [5.61, 5.46, 9.26], [7.01, 13.42, 3.45], [7.21, 13.82, 9.69], [6.88, 13.8, 0.19], [1.88, 1.78, 6.8], [10.59, 7.31, 4.9], [13.15, 9.96, 8.93], [13.29, 5.09, 0.7], [9.99, 8.91, 7.7], [1.98, 6.39, 2.0], [12.57, 12.87, 10.15], [6.11, 2.39, 2.41], [9.01, 8.79, 13.54], [11.19, 4.83, 9.45]], "Se": [[11.3, 9.95, 2.16], [12.72, 0.24, 13.59], [2.11, 0.77, 0.52], [7.28, 8.43, 5.13], [13.25, 7.18, 6.96], [11.64, 7.0, 12.64], [1.51, 12.38, 4.26], [1.68, 7.67, 9.67], [2.31, 6.41, 5.47], [8.62, 4.07, 4.55], [5.43, 5.98, 3.43], [9.38, 1.69, 1.78], [10.7, 3.25, 12.71], [5.08, 11.84, 11.78], [5.42, 7.5, 0.17], [4.88, 1.91, 8.85], [13.62, 14.19, 2.49], [1.49, 1.65, 10.53], [2.33, 4.66, 8.41], [0.58, 3.2, 3.3], [11.92, 10.85, 13.04], [8.09, 10.62, 10.34], [7.06, 10.37, 1.5], [7.38, 11.82, 6.89], [5.42, 3.73, 12.32], [7.92, 5.22, 1.09], [8.42, 5.99, 11.62], [14.02, 4.72, 11.42], [4.05, 12.85, 6.82], [1.95, 11.37, 10.19], [2.58, 8.56, 12.94], [9.48, 14.08, 12.11]], "Si": [[6.86, 4.56, 10.75], [3.54, 3.01, 7.38], [8.0, 3.42, 2.47], [9.02, 7.59, 6.31], [1.68, 10.44, 3.08], [9.73, 4.26, 10.88], [7.34, 0.7, 1.96], [6.19, 12.45, 1.72], [14.18, 11.84, 9.14], [2.11, 7.74, 3.64], [11.58, 8.61, 6.31]]}}, "density": {"method": "The volume that VASP's r²SCAN+rVV10 gave after the learned potential's quench.", "known_error": "It was about 4% under the measured density in 32 chalcogenide glasses and films.", "g_per_cm3": 3.56}, "thermal_conductivity": {"method": "Calculated by the harmonic theory of Allen and Feldman, in r²SCAN+rVV10 without spin, by our plane-wave PAW DFT code. That relaxed the cell's atoms again at its volume, to 0.003 eV/Å, and found its force constants by perturbation theory, at 300 eV and Γ. They were interpolated to 4×4×4 wavevectors. The long-ranged forces of the Born charges are left out in this cell, where the filled and empty levels at that k-point, which may be a defect's, lie within 0.5 eV, and the levels there are smeared by 0.05 eV. A mode's diffusivity sums its couplings to the others by the heat flux, and we gave that sum's delta function a Gaussian's standard deviation of 0.52 meV, which is four spacings of the lower half of the modes. The modes have Bose–Einstein statistics, and the structure is frozen at every temperature. Anharmonicity, the long free paths of sound waves, any electrons' heat and a film's interfaces are left out.", "known_error": "It usually reads low, and it failed its check on changes. For about 35 chalcogenide glasses and films at room temperature, it gave a median of about 0.75 of the measured value, and 0.6 to 1.15 for eight in ten. Most bulk selenides read about 0.7, as did Ge₂Sb₂Te₅, the best-measured film, while one laboratory's films and two Te-rich glasses mostly read high. It followed the changes among bulk Ge–Ga–Se glasses, but among like tellurides it did worse than assuming none. Other temperatures are unchecked, and many such glasses soften or crystallise below 600 K.", "at_300_k_w_per_m_k": 0.167, "along_x_y_and_z_at_300_k_w_per_m_k": [0.159, 0.171, 0.173], "by_temperature_w_per_m_k": {"100 K": 0.15, "150 K": 0.16, "200 K": 0.164, "250 K": 0.166, "300 K": 0.167, "400 K": 0.169, "500 K": 0.169, "600 K": 0.169}}, "run_times": ["r²SCAN+rVV10 relaxation, perturbation theory and Allen–Feldman sums in our DFT code (103 atoms): 710 s on 16 vCPUs (AMD EPYC)."]}